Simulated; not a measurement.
{"formula": "MgSnI4", "space_group": "C2/m", "property": "relaxed structure and formation energy", "method": {"name": "r²SCAN+rVV10", "program": "our DFT code", "known_error": "On layered crystals in our tests, it missed measured formation enthalpies by 0.08 eV per atom and volumes by 1.9% on average. Its competing phases and elements may have used any of our builds. Put on one zero, their energies agreed within 0.13 meV per atom in nine of ten, but about one magnetic run in fifty ended in another state."}, "notes": ["A learned potential took the relaxation's first steps, and DFT finished it. No distortion of lower symmetry was looked for, except any that an order of spins or orbitals brings, so the crystal may be unstable against one.", "The values with spin–orbit coupling rest on a further run, with no atom moved. All the others leave it out. In our tests on six compounds, our DFT code and VASP differed by 0.01 eV per atom on average in the coupling's effect on the formation energy.", "The hull is built from a list of measured and predicted phases of these elements, in the same method. Most of those were relaxed by a learned potential and then loosely by DFT, which in a few left the potential's cell as it was.", "A label such as I1 counts that element's sites, in the structure's order.", "The formation energy is relative to hcp Mg, grey Sn and solid I₂.", "Our list of phases has no other structure of this formula, so none was compared.", "The gap of a halide in r²SCAN+rVV10 is typically 25 to 35% too narrow, by our tests.", "With spin–orbit coupling a gap in r²SCAN+rVV10 is usually too narrow, so it needn't be nearer the real one than the gap without."], "structure": {"cell": {"a": 15.682, "b": 4.291, "c": 7.641, "beta": 117.99}, "sites": [["Mg", "2a", 0, 0, 0], ["Sn", "2d", 0, 0.5, 0.5], ["I", "4i", 0.128, 0, 0.8176], ["I", "4i", 0.3773, 0, 0.7312]], "relaxed_in": "r²SCAN+rVV10", "before_relaxation": {"source": "a calculated one, made by putting other elements into a structure from the Materials Project or the Crystallography Open Database and relaxing it with the learned potential PET-OMat", "space_group": "C2/m", "cell": {"a": 16.505, "b": 4.4, "c": 7.738, "beta": 117.71}, "sites": [["Mg", "2a", 0, 0, 0], ["Sn", "2d", 0, 0.5, 0.5], ["I", "4i", 0.1207, 0, 0.8136], ["I", "4i", 0.3848, 0, 0.7374]]}}, "values": {"formation_energy_eV_per_atom": -0.856, "energy_above_hull_meV_per_atom": 16, "cohesive_energy_eV_per_atom": 2.71, "band_gap_eV": 2.28, "gap_is_direct": false, "least_direct_gap_eV": 2.47, "density_g_per_cm3": 4.76, "volume_Å3_per_atom": 37.84, "magnetic_order": "none", "formation_energy_with_spin_orbit_eV_per_atom": -0.837, "band_gap_with_spin_orbit_eV": 2.14, "least_direct_gap_with_spin_orbit_eV": 2.32, "dimensions_of_bonding": 2, "is_polar": false, "nearest_neighbours_Å": {"Mg–I": 2.93, "Sn–I": 3.15}, "neighbours": {"Mg": "6 I (2 at 2.93 and 4 at 2.97 Å) [MgI₆ octahedron]", "Sn": "6 I (4 at 3.15 and 2 at 3.16 Å) [SnI₆ octahedron, angles 85 to 95°]", "I1": "1 Mg at 2.93 Å and 2 Sn at 3.15 Å", "I2": "2 Mg at 2.97 Å and 1 Sn at 3.16 Å"}, "lowest_mixture_of_other_formulas": [{"formula": "MgI2", "space_group": "P-3m1", "share_of_atoms": 0.5, "formation_energy_eV_per_atom": -1.223, "structure_is_from": "the Materials Project"}, {"formula": "SnI2", "space_group": "P3m1", "share_of_atoms": 0.5, "formation_energy_eV_per_atom": -0.523, "structure_is_by_analogy": true}], "energy_above_that_mixture_meV_per_atom": 16}, "notes_on_the_results": {"notes": ["Through its 6 I, Mg shares edges with 2 Mg and 4 Sn. Through its 6 I, Sn shares edges with 4 Mg and 2 Sn.", "The strongest bonds, judged by their lengths, form layers, and the shortest contact between those is I–I at 4.12 Å.", "No moments survive from a start with parallel spins.", "The band gap is indirect, from the zone-boundary point k = (0, 0, 0.5) to the zone-boundary point k = (1, 0, 0). The least direct gap lies at the zone-boundary point k = (0, 0, 0.5). Here k is in the reciprocal axes of the conventional cell."]}, "run_times": {"relaxation_and_ground_state": ["Our DFT code, r²SCAN+rVV10 single point, 2 runs (6 atoms): 7 s (36 k-points) and 10 s (48 k-points, spin-polarised) on 4 vCPUs (AMD EPYC).", "Our DFT code, r²SCAN+rVV10 relaxation (6 atoms, 48 k-points, 6 steps): 18 s on 4 vCPUs (AMD EPYC).", "Our DFT code, r²SCAN+rVV10 relaxation (6 atoms, 200 k-points, 4 steps): 12 s on 16 vCPUs (AMD EPYC).", "Our DFT code, r²SCAN+rVV10 single point with band energies, 2 runs (6 atoms, 48 k-points): 7 s (bands at 22 k-points) and 13 s (bands at 92 k-points) on 4 vCPUs (AMD EPYC).", "Our DFT code, r²SCAN+rVV10+SOC single point with band energies, 2 runs (6 atoms, 36 k-points): 8 s (with a search for the band edges over many further k-points) and 10 s (bands at 11 k-points) on 16 vCPUs.", "Together these used 12 vCPU-minutes."]}}